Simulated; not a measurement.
{"series": "Ions by the loss of Br from POBrₙ, in the gas", "what_changes": "the number of Br ligands, n", "about": "These values are gathered from the members' own records, and the series may have further members that aren't given here. A pair of members is compared in the methods that have both. The methods disagree on it if two put it in opposite orders, each by more than any stated margin, and it's otherwise too close to tell if one is within that margin. Signs are counted likewise. A percentage is null where the mean size is within the margin. Agreement between methods doesn't show that they're right.", "quantities": [{"quantity": "the threshold at 0 K of dissociative attachment, with the electron on what is lost, in eV", "methods_and_checks": ["A threshold is the least energy that an electron has to bring for the parts at rest, with no barrier or resonance calculated, and a negative one means that the step gives out energy. Single points in PySCF, in a triple-zeta basis with diffuse functions (quadruple zeta for CCSD(T)), on ωB97X-D3(BJ) structures, with a shared spin–orbit shift and, unless the value is vertical, zero-point energy. A member may never have been made. Each ion has the lowest form that any start reached. Other isomers weren't searched for, and may lie lower. Thresholds of attachment aren't checked against measurements."], "members": [{"member": "e⁻ + POBr → PO + Br⁻", "ωB97M-V": -0.18, "PBE0-D3(BJ)": -0.1, "r²SCAN-D4": -0.1, "B2GP-PLYP-D3(BJ)": -0.22, "CCSD(T)": -0.25}, {"member": "e⁻ + POBr2 → POBr + Br⁻", "ωB97M-V": -2.29, "PBE0-D3(BJ)": -1.93, "r²SCAN-D4": -1.9, "B2GP-PLYP-D3(BJ)": -2.17, "CCSD(T)": -2.29}, {"member": "e⁻ + POBr3 → POBr2 + Br⁻", "ωB97M-V": -0.47, "PBE0-D3(BJ)": -0.47, "r²SCAN-D4": -0.58, "B2GP-PLYP-D3(BJ)": -0.46, "CCSD(T)": -0.47}], "agreement": {"margin": 0.05, "all methods": {"on_each_member's_sign": {"agree": 3, "disagree": 0}, "on_each_pair's_order": {"agree": 3, "disagree": 0}}, "PBE0-D3(BJ) against ωB97M-V": {"on_each_member's_sign": {"agree": 3, "disagree": 0}, "on_each_pair's_order": {"agree": 3, "disagree": 0}, "mean_difference": 0.147, "mean_absolute_difference_as_percent_of_the_mean_size": 15.0, "mean_absolute_difference_in_changes_between_members_as_percent_of_their_mean_size": 17.1}, "r²SCAN-D4 against ωB97M-V": {"on_each_member's_sign": {"agree": 3, "disagree": 0}, "on_each_pair's_order": {"agree": 3, "disagree": 0}, "mean_difference": 0.12, "mean_absolute_difference_as_percent_of_the_mean_size": 19.7, "mean_absolute_difference_in_changes_between_members_as_percent_of_their_mean_size": 23.7}, "B2GP-PLYP-D3(BJ) against ωB97M-V": {"on_each_member's_sign": {"agree": 3, "disagree": 0}, "on_each_pair's_order": {"agree": 3, "disagree": 0}, "mean_difference": 0.03, "mean_absolute_difference_as_percent_of_the_mean_size": 5.8, "mean_absolute_difference_in_changes_between_members_as_percent_of_their_mean_size": 7.6}, "CCSD(T) against ωB97M-V": {"on_each_member's_sign": {"agree": 3, "disagree": 0}, "on_each_pair's_order": {"agree": 3, "disagree": 0}, "mean_difference": -0.0233, "mean_absolute_difference_as_percent_of_the_mean_size": 2.4, "mean_absolute_difference_in_changes_between_members_as_percent_of_their_mean_size": 3.3}}}, {"quantity": "the threshold at 0 K of dissociative ionisation, in eV", "methods_and_checks": ["A threshold is the least energy that an electron has to bring for the parts at rest, with no barrier or resonance calculated, and a negative one means that the step gives out energy. Single points in PySCF, in a triple-zeta basis with diffuse functions (quadruple zeta for CCSD(T)), on ωB97X-D3(BJ) structures, with a shared spin–orbit shift and, unless the value is vertical, zero-point energy. A member may never have been made. Each ion has the lowest form that any start reached. Other isomers weren't searched for, and may lie lower. The check that follows covers only the members that are marked as within it. On 16 measured thresholds of dissociative ionisation (of halomethanes, three hydrides and three carbonyls), ωB97M-V is off by a mean of 0.25 eV (2.1%), which passes the limit of 3% that was set beforehand, as do its trends."], "members": [{"member": "e⁻ + POBr → PO⁺ + Br + 2 e⁻", "ωB97M-V": 11.35, "PBE0-D3(BJ)": 11.76, "r²SCAN-D4": 11.84, "B2GP-PLYP-D3(BJ)": 11.39, "CCSD(T)": 11.36}, {"member": "e⁻ + POBr2 → POBr⁺ + Br + 2 e⁻", "ωB97M-V": 11.62, "PBE0-D3(BJ)": 11.89, "r²SCAN-D4": 11.88, "B2GP-PLYP-D3(BJ)": 11.66, "CCSD(T)": 11.65}, {"member": "e⁻ + POBr3 → POBr2⁺ + Br + 2 e⁻", "ωB97M-V": 11.36, "PBE0-D3(BJ)": 11.5, "r²SCAN-D4": 11.46, "B2GP-PLYP-D3(BJ)": 11.37, "CCSD(T)": 11.37}], "agreement": {"margin": 0.05, "all methods": {"on_each_member's_sign": {"agree": 3, "disagree": 0}, "on_each_pair's_order": {"agree": 1, "disagree": 0, "too_close_to_tell": 2}}, "PBE0-D3(BJ) against ωB97M-V": {"on_each_member's_sign": {"agree": 3, "disagree": 0}, "on_each_pair's_order": {"agree": 2, "disagree": 0, "too_close_to_tell": 1}, "mean_difference": 0.273, "mean_absolute_difference_as_percent_of_the_mean_size": 2.4, "mean_absolute_difference_in_changes_between_members_as_percent_of_their_mean_size": 100.0}, "r²SCAN-D4 against ωB97M-V": {"on_each_member's_sign": {"agree": 3, "disagree": 0}, "on_each_pair's_order": {"agree": 1, "disagree": 0, "too_close_to_tell": 2}, "mean_difference": 0.283, "mean_absolute_difference_as_percent_of_the_mean_size": 2.5, "mean_absolute_difference_in_changes_between_members_as_percent_of_their_mean_size": 144.4}, "B2GP-PLYP-D3(BJ) against ωB97M-V": {"on_each_member's_sign": {"agree": 3, "disagree": 0}, "on_each_pair's_order": {"agree": 2, "disagree": 0, "too_close_to_tell": 1}, "mean_difference": 0.03, "mean_absolute_difference_as_percent_of_the_mean_size": 0.3, "mean_absolute_difference_in_changes_between_members_as_percent_of_their_mean_size": 11.1}, "CCSD(T) against ωB97M-V": {"on_each_member's_sign": {"agree": 3, "disagree": 0}, "on_each_pair's_order": {"agree": 2, "disagree": 0, "too_close_to_tell": 1}, "mean_difference": 0.0167, "mean_absolute_difference_as_percent_of_the_mean_size": 0.1, "mean_absolute_difference_in_changes_between_members_as_percent_of_their_mean_size": 7.4}}}, {"quantity": "the threshold at 0 K of dissociative attachment, with the electron on what remains, in eV", "methods_and_checks": ["A threshold is the least energy that an electron has to bring for the parts at rest, with no barrier or resonance calculated, and a negative one means that the step gives out energy. Single points in PySCF, in a triple-zeta basis with diffuse functions (quadruple zeta for CCSD(T)), on ωB97X-D3(BJ) structures, with a shared spin–orbit shift and, unless the value is vertical, zero-point energy. A member may never have been made. Each ion has the lowest form that any start reached. Other isomers weren't searched for, and may lie lower. Thresholds of attachment aren't checked against measurements."], "members": [{"member": "e⁻ + POBr → PO⁻ + Br", "ωB97M-V": 2.01, "PBE0-D3(BJ)": 1.92, "r²SCAN-D4": 1.92, "B2GP-PLYP-D3(BJ)": 1.95, "CCSD(T)": 1.95}, {"member": "e⁻ + POBr2 → POBr⁻ + Br", "ωB97M-V": -0.53, "PBE0-D3(BJ)": -0.29, "r²SCAN-D4": -0.21, "B2GP-PLYP-D3(BJ)": -0.46, "CCSD(T)": -0.53}, {"member": "e⁻ + POBr3 → POBr2⁻ + Br", "ωB97M-V": -1.07, "PBE0-D3(BJ)": -0.83, "r²SCAN-D4": -0.86, "B2GP-PLYP-D3(BJ)": -0.97, "CCSD(T)": -1.01}], "agreement": {"margin": 0.05, "all methods": {"on_each_member's_sign": {"agree": 3, "disagree": 0}, "on_each_pair's_order": {"agree": 3, "disagree": 0}}, "PBE0-D3(BJ) against ωB97M-V": {"on_each_member's_sign": {"agree": 3, "disagree": 0}, "on_each_pair's_order": {"agree": 3, "disagree": 0}, "mean_difference": 0.13, "mean_absolute_difference_as_percent_of_the_mean_size": 15.8, "mean_absolute_difference_in_changes_between_members_as_percent_of_their_mean_size": 10.7}, "r²SCAN-D4 against ωB97M-V": {"on_each_member's_sign": {"agree": 3, "disagree": 0}, "on_each_pair's_order": {"agree": 3, "disagree": 0}, "mean_difference": 0.147, "mean_absolute_difference_as_percent_of_the_mean_size": 17.2, "mean_absolute_difference_in_changes_between_members_as_percent_of_their_mean_size": 13.3}, "B2GP-PLYP-D3(BJ) against ωB97M-V": {"on_each_member's_sign": {"agree": 3, "disagree": 0}, "on_each_pair's_order": {"agree": 3, "disagree": 0}, "mean_difference": 0.0367, "mean_absolute_difference_as_percent_of_the_mean_size": 6.4, "mean_absolute_difference_in_changes_between_members_as_percent_of_their_mean_size": 5.2}, "CCSD(T) against ωB97M-V": {"on_each_member's_sign": {"agree": 3, "disagree": 0}, "on_each_pair's_order": {"agree": 3, "disagree": 0}, "mean_difference": 0.0, "mean_absolute_difference_as_percent_of_the_mean_size": 3.3, "mean_absolute_difference_in_changes_between_members_as_percent_of_their_mean_size": 3.9}}}]}